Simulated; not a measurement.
{"formula": "Sc2Se3", "space_group": "C2/m", "property": "point defect", "of": {"defect": "N on Se's site", "site": ["Se", "4i", 0.2565, 0, 0.7514]}, "method": {"name": "r²SCAN supercell at one k-point, searched from several starting structures in PBEsol, corrected for its size, and set against HSE06's band edges", "program": "VASP 6.6.1, with our DFT code for the band edges and the permittivity, and pydefect 0.10.1 for the correction", "known_error": "Twenty-four acceptors' levels were 0.26 eV from measured ones on average, and mostly too deep; formation energies were 0.5 eV off for Schottky and Frenkel pairs, nearly all in halides, and a like calculation of neutral oxygen vacancies was 0.8 eV off."}, "notes": ["Charges from +1 to −1 were calculated, in a supercell of 50 atoms whose images lie 10.9 Å apart. There, at one mean-value k-point, away from Γ, VASP relaxed eleven defect structures with PBEsol, and then, with r²SCAN, the best at each charge that the defect held. A relaxation stops, often at its first step in the second functional, once it is predicted to gain under 4 meV more in the first or 8 meV in the second, and that gain is counted. One that runs out of steps may have up to 50 meV left. The size correction (after Kumagai and Oba) uses a static permittivity of 22 to 24 by axis. Of two sites it is on the one that is lowest at a charge of −1, by 0.03 eV in PBEsol. Its other charges were started only there, and on another site its levels may differ.", "N₂ is taken as no richer than at 1000 K and 1 bar, and all else is at 0 K.", "Only the nearest neighbours are listed, so longer bonds may be left out."], "caution": "Some of these results are doubtful; see the notes after them.", "values": {"host_band_gap_eV": 1.4, "stable_charges": [0, -1], "transition_levels": [{"charges": "0/-1", "above_valence_band_eV": 0.01, "below_conduction_band_eV": 1.39, "kind": "shallow acceptor"}], "formation_energy_with_fermi_level_at_valence_band_top_eV": {"+1": 2.84, "0": 2.09, "-1": 2.1}, "formation_energy_with_fermi_level_in_mid_gap_eV": 1.4, "growth_for_these_energies": {"favours_the_defect": "most", "chemical_potentials_from_elements_at_0_K_eV": {"N": -1.03, "Se": -1.06}, "in_equilibrium_with": ["N₂ gas at 1000 K and 1 bar", "solid ScN from the Materials Project"]}}, "structure": {"cell": {"a": 6.67, "b": 11.542, "c": 6.666, "beta": 109.55}, "sites": [["Sc", "2a", 0, 0, 0], ["Sc", "2d", 0, 0.5, 0.5], ["Sc", "4g", 0, 0.3339, 0], ["Se", "4i", 0.2565, 0, 0.7514], ["Se", "8j", 0.2487, 0.3362, 0.7553]], "relaxed_in": "r²SCAN", "starting_structure": "a calculated one from the Alexandria database"}, "ground_state": {"method": "r²SCAN", "program": "our DFT code", "energy_above_hull_meV_per_atom": 0, "magnetic_order": "none"}, "notes_on_the_results": {"notes": ["Aligned by the mean electrostatic potential, HSE06's valence-band top lies 0.20 eV below r²SCAN's, and its conduction-band bottom 0.27 eV above r²SCAN's, whose gap is 0.94 eV with the supercell's settings. Unless it is said below, a deep level stays put while those edges move, so its depth changes by that edge's shift.", "The level (0/−1) is shallow: no deeper state of its hole was found by a search that began in PBEsol, and a hydrogen-like model with a calculated band mass of 0.47 free-electron masses binds it by roughly 0.012 eV. No positive state was found to be stable in the gap (though the crossing (+1/−1) lies only 0.37 eV inside the valence band).", "At a charge of −1, it has 4 Sc at 2.13 to 2.19 Å, where Se had 4 Sc at 2.69 to 2.75 Å, and lies 0.6 Å off the site, and one Sc atom has moved 0.8 Å towards the defect's site.", "At a charge of +1 it or the atoms near it can rearrange, but the best such structure that was found misses being stable by 0.75 eV where it comes nearest: it has 1 Se at 1.99 Å and 3 Sc at 2.12 to 2.30 Å, where Se had 4 Sc at 2.69 to 2.75 Å (of which 1 Sc is now 4.21 Å away), and lies 1.5 Å off the site.", "Another form of this crystal is 2 meV per atom lower, so this one may be unstable to a distortion that this supercell can't hold.", "The remaining notes are on the crystal's structure and ground state.", "At its size, the gap in r²SCAN is typically 20 to 40% too narrow, by our tests, and can be under half the real one."]}, "run_times": {"this_property": ["Our DFT code, r²SCAN single point (10 atoms, 36 k-points): 6 s on 4 vCPUs (AMD EPYC).", "Our DFT code, HSE06 single point (10 atoms, 4×4×4 k-mesh): 45 s on 16 vCPUs (AMD EPYC).", "Our DFT code, r²SCAN single point with band energies (10 atoms, 84 k-points, bands at 4 k-points): 13 s on 4 vCPUs (AMD EPYC).", "Our DFT code, r²SCAN DFPT Γ-point phonons, permittivity and Born charges with their ground state (10 atoms, 4×4×4 k-mesh, 6×6×6 k-mesh for the density and further k-points of its own for the field's response): 92 s on 16 vCPUs (AMD EPYC).", "pydefect, finite-size charge corrections, 14 runs: 2 to 3 s each on 4 vCPUs (AMD EPYC), summing to 37 s.", "Its runs, timed or not, include those on the perfect crystal, and any on an element, but not those behind its hull of competing phases."]}}